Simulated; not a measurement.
{"formula": "AlNSeBr3", "space_group": "P2_1/c", "property": "electric field gradients and quadrupole couplings", "method": {"name": "r²SCAN+rVV10", "program": "dft", "known_error": "In our tests on 74 crystals, 83 quadrupole couplings of various elements lay typically 10% from the measured ones, and within 25% four times in five, though small ones can be far off."}, "notes": ["The gradients are for atoms at rest. Vzz is the tensor's principal value of largest size. A coupling is the size of eQVzz/h, for the isotope's tabulated quadrupole moment Q (Stone, IAEA, INDC(NDS)-0833, 2021). A site's number counts its element's sites in the structure's order.", "The remaining notes are on the crystal's structure and ground state.", "In a crystal of molecules, the gap in r²SCAN+rVV10 was typically 35 to 45% narrower than by G₀W₀ in our tests."], "caution": "Some of these results are doubtful; see the notes after them.", "values": {"sites": {"Al": {"Vzz_1e21_V_per_m2": 1.19, "asymmetry": 0.72, "isotope": "27Al", "quadrupole_coupling_size_MHz": 4.2, "highest_NQR_line_MHz": 1.16}, "N": {"Vzz_1e21_V_per_m2": 5.21, "asymmetry": 0.24, "isotope": "14N", "quadrupole_coupling_size_MHz": 2.58, "highest_NQR_line_MHz": 2.09}, "Se": {"Vzz_1e21_V_per_m2": -43.5, "asymmetry": 0.86}, "Br1": {"Vzz_1e21_V_per_m2": 22.6, "asymmetry": 0.78, "Vzz_axis": "towards a neighbouring Al", "isotope": "79Br", "quadrupole_coupling_size_MHz": 169, "highest_NQR_line_MHz": 92.5}, "Br2": {"Vzz_1e21_V_per_m2": 28.3, "asymmetry": 0.14, "Vzz_axis": "towards a neighbouring Al", "isotope": "79Br", "quadrupole_coupling_size_MHz": 211, "highest_NQR_line_MHz": 106}, "Br3": {"Vzz_1e21_V_per_m2": 26.1, "asymmetry": 0.53, "Vzz_axis": "towards a neighbouring Al", "isotope": "79Br", "quadrupole_coupling_size_MHz": 195, "highest_NQR_line_MHz": 102}}}, "structure": {"cell": {"a": 7.612, "b": 9.82, "c": 9.891, "beta": 116.22}, "sites": [["Al", "4e", 0.2297, 0.1291, 0.3437], ["N", "4e", 0.1051, 0.0466, 0.4519], ["Se", "4e", 0.1591, 0.5351, 0.13], ["Br", "4e", 0.0568, 0.6718, 0.3716], ["Br", "4e", 0.384, 0.1751, 0.9547], ["Br", "4e", 0.4075, 0.5332, 0.7894]], "relaxed_in": "r²SCAN+rVV10", "starting_structure": "a calculated one from the Materials Project"}, "ground_state": {"method": "r²SCAN+rVV10", "program": "dft", "energy_above_hull_meV_per_atom": 184, "magnetic_order": "none"}, "notes_on_the_results": {"notes": ["By Löwdin's projections, Br1's p orbital along the axis of Vzz holds 1.65 electrons, and the two across it 1.87 each on average; Br2's p orbital along the axis of Vzz holds 1.63 electrons, and the two across it 1.89 each on average; Br3's p orbital along the axis of Vzz holds 1.63 electrons, and the two across it 1.87 each on average. These counts move charge from anions to cations, so they compare only between sites with like neighbours, and to about 0.03 electron. In our tests such counts followed large changes of a gradient, but not always those of about 10%.", "Where the asymmetry is near 1, Vzz's sign and axis say little."]}, "run_times": {"this_property": ["r²SCAN+rVV10 single point with electric field gradients (24 atoms, 72 k-points): 12 s on 16 vCPUs (AMD EPYC).", "r²SCAN+rVV10 single point (24 atoms, 72 k-points): 20 s on 16 vCPUs (AMD EPYC).", "Together these used 8.5 vCPU-minutes."]}}